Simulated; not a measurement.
{"formula": "Mg2Ag3Au4", "space_group": "C2/m", "property": "orbital make-up of the electronic states", "method": {"name": "r²SCAN, with Löwdin's projections of the states", "program": "our DFT code", "known_error": "In our tests on 61 crystals, our DFT code and VASP agreed within 0.05 eV on a centre and 1 point on a share nine times in ten, but another choice of orbitals often changes a share by 10 to 60% of itself, and typically moves a centre by 0.1 eV, or by 0.3 for an early metal's d and 0.7 for a metal's p."}, "notes": ["Our DFT code projects the states on free atoms' orbitals, made orthogonal by Löwdin's method, and our own script averages over energy, so counts and shares are approximate.", "A shell's centre is the mean energy of the middle 80% of its filled states, over all its element's atoms, and its marks are the means around their 10% and 90% points. Its count includes its share of the bonds, so a formally empty shell has one too.", "Energies are from the Fermi level, and states are counted down to −12 eV. A shell may have gaps between its marks, so its centre is a mean and needn't be a level. Weight in a distant band can pull a mark far out, and the centre too.", "Densities of states are of both spins, and are converged to about 5%, except beside narrow peaks and in dips. Those at the Fermi level are averaged over about 0.1 eV, so beside a steep edge they take in its tail.", "These states are calculated without spin–orbit coupling, which would split Au 5d."], "caution": "Some of these results are doubtful; see the notes after them.", "structure": {"cell": {"a": 9.053, "b": 4.103, "c": 8.749, "beta": 106.52}, "sites": [["Mg", "4i", 0.3298, 0, 0.7795], ["Ag", "2a", 0, 0, 0], ["Ag", "4i", 0.3355, 0, 0.4471], ["Au", "4i", 0.0045, 0, 0.3297], ["Au", "4i", 0.3335, 0, 0.1118]], "relaxed_in": "r²SCAN", "starting_structure": "a calculated one from the Alexandria database"}, "values": {"filled_shells": {"Ag 4d": {"electrons_per_atom": 9.9, "centre_eV": -4.95, "lower_mark_eV": -6.3, "upper_mark_eV": -3.4}, "Au 5d": {"electrons_per_atom": 9.8, "centre_eV": -4.71, "lower_mark_eV": -6.3, "upper_mark_eV": -3.2}}, "states_at_the_fermi_level_per_eV_per_atom": 0.24, "mean_states_per_eV_per_atom_in_ranges_from_the_fermi_level": {"−1.5 to 0 eV": 0.26, "−0.3 to 0 eV": 0.23, "0 to 0.3 eV": 0.25, "0 to 1.5 eV": 0.25}, "shares_at_the_fermi_level_percent": {"Au 5d": 10, "Ag 4d": 5, "the rest": 85}, "states_at_the_fermi_level_per_eV_per_atom_of_its_element": {"Ag 4d": 0.035, "Au 5d": 0.052}}, "ground_state": {"method": "r²SCAN", "program": "our DFT code", "energy_above_hull_meV_per_atom": 14, "magnetic_order": "none"}, "notes_on_the_results": {"notes": ["Within 1.5 eV of the Fermi level the density of states, per eV and atom and averaged over about 0.1 eV, is highest (0.28) at −0.80 eV. Within 1.5 eV of the Fermi level it is lowest (0.22) at the upper end of that range.", "The rest of the states lies in shells that aren't named, such as most elements' outer s, or in no orbital, as between the atoms. At the Fermi level it is so large that the named shells are a poor description. Most metals' empty p shells aren't projected on, so their neighbours' counts and shares take in part of that weight."]}, "run_times": {"this_property": ["Our DFT code, r²SCAN single point with density of states (9 atoms, 500 k-points, 2,592-point k-mesh for the density of states): 43 s on 16 vCPUs (AMD EPYC)."]}}